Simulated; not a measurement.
{"formula": "Cs3NaNp2S6", "space_group": "C2/m", "property": "Mössbauer parameters", "of": {"nucleus": "237Np"}, "method": {"name": "r²SCAN+rVV10", "program": "dft", "known_error": "In our tests its isomer shifts missed 6 measured ones by 6 mm/s on average, of a range of 92."}, "notes": ["The parameters are for atoms at rest. They are calculated with harder PAW data than usual. Velocities are for the γ ray of 59.54 keV. The coupling is eQVzz, for the ground level's tabulated quadrupole moment Q of +3886 mb (Stone, IAEA, INDC(NDS)-0833, 2021).", "The isomer shift is against NpAl₂, from the density at the nucleus by a straight line that is fitted to the measured shifts of 6 sites. So few sites, of which only one is in a metal, make the known error itself unsure. The one of Np(VI) was missed by 16 mm/s when it was left out of the fit. We haven't compared this nucleus's calculated couplings with measured ones.", "Spin–orbit coupling is left out, which can move the gradients at and beside Np. In our tests it moved some heavy elements' by next to nothing, and Bi's in Bi₂Se₃ by over half.", "The gradients are those of the magnetic state, whose order, uneven filling of the orbitals or slight distortion can give a site a gradient or an asymmetry that the structure's symmetry forbids.", "The remaining notes are on the crystal's structure and ground state.", "A partly filled 5f shell has several states in r²SCAN, and a calculation can end in one that is up to 0.1 eV per atom above the lowest, with another gap and another ranking of the magnetic orders.", "The ground state's moments on neptunium are the spins alone, without the orbital moments that spin–orbit coupling brings. The real moments on neptunium, and their order, may be quite different, or they may vanish.", "r²SCAN puts the filled 5f levels of neptunium too high and the empty ones too low, so the real gap may be much wider than r²SCAN's.", "With spin–orbit coupling a gap in r²SCAN+rVV10 is usually too narrow, so it needn't be nearer the real one than the gap without.", "r²SCAN+rVV10 can choose the wrong magnetic order, or give one to a crystal that really has none."], "values": {"sites": {"Np": {"isomer_shift_mm_per_s": -3, "quadrupole_coupling_mm_per_s": null}}}, "structure": {"cell": {"a": 7.141, "b": 12.386, "c": 8.32, "beta": 106.41}, "sites": [["Cs", "2a", 0, 0, 0], ["Cs", "4g", 0, 0.3445, 0], ["Na", "2d", 0, 0.5, 0.5], ["Np", "4h", 0, 0.1674, 0.5], ["S", "4i", 0.2015, 0, 0.6792], ["S", "8j", 0.2426, 0.3191, 0.6863]], "relaxed_in": "r²SCAN+rVV10", "starting_structure": "a calculated one from the Alexandria database"}, "ground_state": {"method": "r²SCAN+rVV10", "program": "dft", "energy_above_hull_meV_per_atom": 0, "magnetic_order": "antiferromagnetic"}, "notes_on_the_results": {"notes": ["At Np the calculation gives a quadrupole coupling eQVzz of +18.62 mm/s, from Vzz = +9.51 at 59° to its shortest bond (to S) and η = 0.12, with Vzz in 10²¹ V/m².", "No quadrupole coupling is given as a value, since the f shell may be partly filled, and this calculation can't be relied on for which of its orbitals are filled.", "No hyperfine field is given, since at Np it usually comes mostly from the 5f electrons' orbital moment, which needs spin–orbit coupling."]}, "run_times": {"this_property": ["r²SCAN+rVV10 single point with electric field gradients (24 atoms, 60 k-points, spin-polarised, 800 eV cutoff): 17 min on 32 vCPUs (Intel Xeon)."]}}